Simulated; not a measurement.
{"formula": "ZrMo2O8", "space_group": "P-3m1", "property": "orbital make-up of the electronic states", "method": {"name": "r²SCAN, with Löwdin's projections of the states", "program": "our DFT code", "known_error": "In our tests on 61 crystals, our DFT code and VASP agreed within 0.05 eV on a centre and 1 point on a share nine times in ten, but another choice of orbitals often changes a share by 10 to 60% of itself, and typically moves a centre by 0.1 eV, or by 0.3 for an early metal's d and 0.7 for a metal's p."}, "notes": ["Our DFT code projects the states on free atoms' orbitals, made orthogonal by Löwdin's method, and our own script averages over energy, so counts and shares are approximate.", "A shell's centre is the mean energy of the middle 80% of its filled states, over all its element's atoms, and its marks are the means around their 10% and 90% points. Its count includes its share of the bonds, so a formally empty shell has one too.", "What a shell has below the lowest energy that is counted, as in the 2s bands of N, O and F, is left out, so its count can be short.", "Energies are from the valence-band top, and states are counted down to −12 eV. A shell may have gaps between its marks, so its centre is a mean and needn't be a level. Weight in a distant band can pull a mark far out, and the centre too.", "The shares of the highest filled and the lowest empty state are means over any states that are degenerate with them. Those within 0.3 eV can differ, since a flatter band nearby can outweigh that state.", "The rest of the states lies in shells that aren't named, such as most elements' outer s, or in no orbital, as between the atoms. Most metals' empty p shells aren't projected on, so their neighbours' counts and shares take in part of that weight.", "The remaining notes are on the crystal's structure and ground state.", "A real form can lie above another if it is made at high pressure or temperature. DFT can also misrank two forms, as r²SCAN puts rutile above anatase, and hcp Co above bcc.", "In a wide-gap oxide of Ti, V, Nb, Ta, Mo or W, the gap in r²SCAN is typically 0 to 15% below the measured edge of absorption, by our tests."], "caution": "The crystal's structure or ground state is in some doubt; see the notes after the results.", "structure": {"cell": {"a": 5.878, "c": 6.153}, "sites": [["Zr", "1a", 0, 0, 0], ["Mo", "2d", "1/3", "2/3", 0.2897], ["O", "2d", "1/3", "2/3", 0.5659], ["O", "6i", 0.1678, 0.8322, 0.1929]], "relaxed_in": "r²SCAN", "starting_structure": "a calculated one from the Open Quantum Materials Database"}, "values": {"filled_shells": {"Zr 4d": {"electrons_per_atom": 1.6, "centre_eV": -2.97, "lower_mark_eV": -4.5, "upper_mark_eV": -1.1}, "Mo 4d": {"electrons_per_atom": 3.4, "centre_eV": -3.42, "lower_mark_eV": -4.5, "upper_mark_eV": -2.4}, "O 2p": {"electrons_per_atom": 4.7, "centre_eV": -1.75, "lower_mark_eV": -4.0, "upper_mark_eV": -0.2}}, "shares_within_0.3_eV_of_the_valence_band_top_percent": {"O 2p": 98, "the rest": 1}, "shares_within_0.3_eV_of_the_conduction_band_bottom_percent": {"Mo 4d": 47, "Zr 4d": 32, "O 2p": 17, "the rest": 4}, "shares_of_the_highest_filled_state_percent": {"O 2p": 99, "the rest": 1}, "shares_of_the_lowest_empty_state_percent": {"Mo 4d": 50, "Zr 4d": 34, "O 2p": 13, "the rest": 3}}, "ground_state": {"method": "r²SCAN", "program": "our DFT code", "energy_above_hull_meV_per_atom": 6, "magnetic_order": "none"}, "notes_on_the_results": {"notes": ["The remaining notes are on the crystal's structure and ground state.", "The crystal's relaxation began in space group C2/m with 11 atoms in the primitive cell, and ended within 0.03 Å of the higher symmetry of space group P-3m1.", "The crystal lies 6 meV per atom above another structure of this formula, a measured one (COD 1540280) in space group C2/c."]}, "run_times": {"this_property": ["Our DFT code, r²SCAN single point with density of states (11 atoms, 100 k-points, 1,089-point k-mesh for the density of states): 19 s on 16 vCPUs (AMD EPYC)."]}}